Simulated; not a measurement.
{"formula": "Sc3CuAl3", "space_group": "Imm2", "property": "magnetic ground state among collinear orders", "method": {"name": "r²SCAN", "program": "dft", "known_error": "On metals with no moment on V to Ni or in an f shell in our tests, it told rightly whether a magnet has a net moment or is an antiferromagnet in 4 of 7, gave moments to 7 of 18 that have no magnetic order, and made weak magnets' moments several times too large. Its competing phases and elements may have used any of our builds. Put on one zero, their energies agreed within 0.13 meV per atom in nine of ten, but about one magnetic run in fifty ended in another state."}, "notes": ["The moments are spins alone, and a site's is that within a sphere whose radius is about 0.4 of its atom's shortest bond.", "A label such as Sc1 counts that element's sites, in the structure's order.", "The polarisation is averaged over about 0.1 eV."], "caution": "Some of these results are doubtful; see the notes after them.", "values": {"magnetic_order": "ferromagnetic", "kind_of_order_is_decided_in_this_method": false, "net_moment_μB_per_formula_unit": 0.76, "magnetisation_T": 0.067, "site_moments_μB": {"Sc1": 0.18, "Sc2": 0.12, "Sc3": 0.1}, "spin_polarisation_at_fermi_level_percent": 16, "list_of_orders": [{"order": "parallel spins", "energy_meV_per_magnetic_atom": 0}, {"order": "spins opposed in all of the Sc1–Sc1 pairs at 9.59 Å", "energy_meV_per_magnetic_atom": 0.4}, {"order": "no moments", "energy_meV_per_magnetic_atom": 8.4}]}, "structure": {"cell": {"a": 3.286, "b": 4.343, "c": 18.396}, "sites": [["Sc", "2a", 0, 0, 0], ["Sc", "2a", 0, 0, 0.3932], ["Sc", "2b", 0, 0.5, 0.1924], ["Cu", "2b", 0, 0.5, 0.6246], ["Al", "2a", 0, 0, 0.5563], ["Al", "2a", 0, 0, 0.8357], ["Al", "2b", 0, 0.5, 0.7568]], "relaxed_in": "r²SCAN", "starting_structure": "a calculated one from the Alexandria database"}, "ground_state": {"method": "r²SCAN", "program": "dft", "energy_above_hull_meV_per_atom": 60}, "notes_on_the_results": {"notes": ["By their coarse meshes of k-points, the list's energies can be several meV off.", "The magnetic order is undecided, since the lowest states are too close to rank with confidence. One of them has opposed spins and no net moment, and the values are for another. DFT often gives a metal weak moments that the real one lacks, so this one's may not be real.", "This is the lowest state found from six collinear starts. The list's distances and energies, per Sc, are from rougher runs with fewer k-points, on the structure relaxed from parallel spins. With the two compared states relaxed and with the full k-points, the best other state lies 0.4 meV per Sc higher."]}}